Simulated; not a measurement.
{"formula": "CuFeP2O7", "space_group": "P1", "property": "refractive index and optical absorption", "method": {"name": "r²SCAN+U by independent particles, moved to HSE06's gap, without excitons, local fields, phonons or spin–orbit coupling", "program": "dft"}, "notes": ["Those differ slightly, which adds to the error of any difference between the runs, and can by itself fail a check.", "HSE06 can hold up moments and open a false gap in a compound that is really a metal, as many with one d electron or a mixed valence are.", "The remaining notes are on the crystal's structure and ground state.", "r²SCAN binds monovalent Cu in oxides too weakly against divalent Cu and the metal, by about 0.1 eV for each Cu atom in our test against measurement. So it makes Cu₂O unstable against CuO and Cu, though the real one is stable.", "r²SCAN+U can choose the wrong magnetic order, or give one to a crystal that really has none.", "With a U, an order of the d orbitals can distort a crystal far more than it really does."], "caution": "Some of these results are doubtful; see the notes after them.", "structure": {"cell": {"a": 4.526, "b": 5.246, "c": 5.406, "alpha": 102.56, "beta": 99.16, "gamma": 100.17}, "sites": [["Cu", "1a", 0, 0, 0], ["Fe", "1a", 0.0027, 0.6259, 0.3877], ["P", "1a", 0.4217, 0.5039, 0.9059], ["P", "1a", 0.6048, 0.0837, 0.4915], ["O", "1a", 0.2282, 0.3736, 0.0716], ["O", "1a", 0.2493, 0.6463, 0.7397], ["O", "1a", 0.2993, 0.9255, 0.317], ["O", "1a", 0.5215, 0.2576, 0.7369], ["O", "1a", 0.7271, 0.6868, 0.0622], ["O", "1a", 0.7797, 0.2564, 0.3498], ["O", "1a", 0.8006, 0.9114, 0.6102]], "relaxed_in": "r²SCAN+U (U = 2.5 eV on Fe)", "starting_structure": "a calculated one from the Open Quantum Materials Database"}, "values": {"refractive_index_at_589_nm": null, "onset_of_direct_absorption_at_1_per_μm_eV": null}, "ground_state": {"method": "r²SCAN+U", "program": "dft", "energy_above_hull_meV_per_atom": 20, "magnetic_order": "antiferromagnetic"}, "notes_on_the_results": {"notes": ["The unshifted direct gap is under 0.15 eV. The dipoles grow as one over that gap, and a shift doesn't shrink them, so the absorption near the edge can be far too high. So none of the figures in these notes is given as a value.", "Optical spectrum by independent particles, in the DFT code with r²SCAN+U, without excitons, local fields, phonons or spin–orbit coupling. Every transition is moved up by 0.58 eV, which makes the least direct gap 0.72 eV, as in HSE06. That is also its band gap.", "The transition across r²SCAN+U's least direct gap is weak: its Kane energy 2|p|²/m is 0.02 eV, as a mean over polarisations. No transition at that point up to 3.0 eV higher has a mean Kane energy of 1 eV. But absorption is strong just above that gap, from transitions at other k-points, so this one doesn't describe the edge, which is given no Kane energy.", "Averaged over polarisations, absorption reaches 1 per μm (10⁴ cm⁻¹) at 0.72 eV, which is at the band gap of 0.72 eV, and 10 per μm at 0.73 eV. At 589 nm (2.10 eV) it is 0.62 per μm.", "The polarisations' onsets lie close together: their spread, from where one reaches 1 per μm to where all do, is 0.01 eV.", "Up to 8 eV, the mean ε₂ has 5 peaks, of which the lowest in energy and the most prominent are 15 at 0.8 eV, 0.59 at 2.8 eV, 0.47 at 3.5 eV and 0.63 at 5.6 eV.", "With the ions held, the mean permittivity is 7.07 in the static limit, for a long-wave index of 2.66 and a birefringence of 1.492. At 589 nm the mean refractive index is 1.63 (1.12 at 27° from c, 1.65 at 28° from a and 2.01 at 35° from b), with a birefringence of 0.896. That photon's energy lies above the direct gap, so the index there is the real part of a complex one, and can change fast with the wavelength. The mean index rises by 0.0398 from 656 to 486 nm, for an Abbe number of 16.1, which doesn't count, since the crystal absorbs at or near those wavelengths.", "Sunlight (AM1.5G) offers 59.6 mA/cm² above the band gap of 0.72 eV, of which a film 500 nm thick on a mirror, with no reflection at its front, absorbs 35.7. With only the radiative loss of a perfect absorber with that gap, the film's efficiency would be 14.1%.", "The shift exceeds the gap that it corrects, so the strength of the absorption near the edge is uncertain. In a magnet one shift for all transitions is crude, and those within an ion's own shell, which colour many such crystals, are missing.", "The remaining notes are on the crystal's structure and ground state.", "The crystal's relaxation began in space group C2 with 11 atoms in the primitive cell, and didn't keep that symmetry.", "The crystal has moments on Cu, which has no U, and in our tests on such compounds so narrow a gap in r²SCAN+U was typically a seventh of HSE06's."], "on_the_method": {"known_error": "Our tests don't cover a spectrum that fails its checks."}}, "run_times": {"this_property": ["HSE06 single point with band energies, 4 runs (22 atoms, 32 k-points, spin-polarised): from 64 s (bands at 7 k-points) to 2.1 min (bands at 15 k-points) on 16 vCPUs (AMD EPYC), summing to 6.6 min.", "PBEsol+U single point, 2 runs (22 atoms, 18 k-points, spin-polarised): 12 to 17 s each on 4 vCPUs (AMD EPYC).", "PBEsol+U search for the lowest filling of the orbitals (22 atoms, 18 k-points, spin-polarised, light settings): 78 s on 4 vCPUs (AMD EPYC).", "HSE06 single point with band energies (22 atoms, 32 k-points, bands at 7 k-points, spin-polarised): 14 min on 16 vCPUs (AMD EPYC).", "r²SCAN+U single point with independent-particle optics, 2 runs (22 atoms, 384 k-points, spin-polarised): 3.3 min (1 k-point for the optics, 35 empty bands) and 57 min (67 empty bands) on 16 vCPUs (AMD EPYC).", "Together these used 22 vCPU-hours."]}}